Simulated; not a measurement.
{"material": "amorphous SiO₂/largely crystalline HfO₂ with an oxide layer of 75% Mo and 25% Ge", "family": "dipole layers between amorphous silica and largely crystalline hafnia", "design": {"dopant": "Ge", "codopant": "Mo", "share": 75}, "added_cations_1e14_per_cm2": {"Ge": 1.81, "Mo": 5.44}, "method": "Learned potentials made this structure. NEP89 quenched the two films, and PET-MAD relaxed them, and then, with every mass set to 25 u, melted the middle of the stack at 5000 K, held it at 3200 K for 4.5 ps, cooled it to 1400 K in 9 ps and then to 100 K, and relaxed it. r²SCAN at 500 eV (PAW, Γ point, dipole correction) then relaxed it for up to 12 steps, towards 0.12 eV/Å. Atoms tagged 0 stayed where the potentials put them, and those tagged 2 moved as one body. The undoped stacks' and crystalline oxides' values were calculated beforehand in the DFT code, with the same PAW files. A threshold shift is the vacuum step of a blank, which is the same stack with a layer of HfO₂, less this stack's.", "check_against_measurements": "This method missed its check: for six elements, differences between mean shifts were 0.32 V off, where 0.25 was allowed and predicting no change gives 0.44. That supports a large change's direction, and not its size. The other quantities are unchecked. No measured shift was compared for Ge. No measured shift was compared for Mo.", "limits": "There is no silicon channel, gate metal or fixed charge, and the layer was put at the interface by hand. The potentials have no explicit long-range electrostatics. PET-MAD's energies favour large dipoles more than r²SCAN's do, so it probably exaggerates differences between layers. The slab's free faces can set its gap. The melt's height is fixed by an assumed volume for each oxide, which the added thickness mostly repeats.", "note": "This is one small glass. Its step scatters from glass to glass by 0.6 to 1.2 V, depending on the layer, so only the mean of many is a prediction. A state's shares are as the DFT code divides it among the atoms, and another division would give other shares.", "zero_of_the_shifts": "The blank only adds HfO₂ to HfO₂, which should shift nothing, yet its vacuum step lies 0.26 ± 0.05 V from that of the stack with no layer, for an unknown cause. So the zero of these shifts is unsure by about that much, and those from the blank were mostly more negative than the measured ones. This layer's mean shift is negative from the blank and positive from the stack with no layer, so the calculation doesn't show which way it moves a threshold.", "threshold_shift_of_all_cells_V": {"mean": -0.179, "standard_error": 0.084, "cells": 123, "mean_from_the_stack_with_no_layer": 0.086}, "r2SCAN": {"vacuum_step_hafnia_less_silica_eV": -2.166, "slab_gap_eV": 2.39, "highest_filled_state_shares": {"O": 0.97, "Si": 0.0, "Hf": 0.0, "Mo": 0.03, "Ge": 0.0}, "lowest_empty_state_shares": {"O": 0.39, "Si": 0.0, "Hf": 0.04, "Mo": 0.57, "Ge": 0.0}, "threshold_shift_V": 0.607, "largest_force_left_eV_per_angstrom": 0.096, "dopants": {"Ge": {"effective_coordination_number": 4.31, "oxygen_bond_angstrom": 1.779, "share_of_its_oxygens_on_Si": 0.11, "share_of_its_oxygens_on_Hf": 0.89}, "Mo": {"effective_coordination_number": 4.21, "oxygen_bond_angstrom": 1.812, "share_of_its_oxygens_on_Si": 0.0, "share_of_its_oxygens_on_Hf": 0.67}}, "Si_O_Si_bridges": 47, "oxygens_on_one_Si": 2, "O_O_bonds": 0}, "structure_from_the_learned_potentials": {"cell_angstrom": [10.5, 10.5, 30.0], "elements": "O O Si O O O O Si Si O O Si O O O Si O O Si Si Si O O Si O O O Si O O Si Si O O O O O Si Si O O O Si Si O O Si O O Si O O O O O O O O O Si O Si Si O O O O Si Si O O Si O Hf O Hf O Hf Hf O O Hf Hf O O O O Hf O O O O O O O Hf O Hf O Hf O Hf O O Hf O O Hf O O O Hf O Hf O O O O O Hf O O O Hf O O O O Hf Hf O Hf Hf Hf O O O Hf O O O O O Hf O O O Mo Ge O O O O O Mo O Mo O Ge O O O O Mo O Mo Mo O O O O O O O", "tags": "011101000101001110010010000011001100010010101110111010100001101011110111112211121121222211222112111112122111222222221111121112121221121222211222111111111111111111111111111111", "positions_angstrom": [[2.293, 9.936, 6.985], [7.949, 0.474, 9.618], [5.158, 7.387, 11.864], [3.115, 4.934, 10.762], [10.026, 10.475, 7.19], [9.438, 6.326, 12.064], [7.614, 9.796, 5.882], [3.198, 8.731, 6.391], [0.568, 2.601, 8.458], [3.852, 0.97, 12.357], [9.346, 1.275, 5.094], [3.354, 9.908, 12.434], [1.461, 1.271, 8.466], [9.196, 4.045, 5.225], [5.592, 2.807, 11.848], [6.367, 5.948, 9.552], [6.733, 7.335, 12.368], [6.15, 9.936, 8.037], [1.002, 10.329, 7.885], [6.882, 3.605, 11.299], [3.392, 6.002, 7.267], [3.493, 7.612, 7.544], [7.382, 4.811, 12.244], [0.441, 7.893, 5.591], [5.853, 1.203, 6.076], [0.282, 7.858, 7.232], [1.754, 5.787, 7.334], [6.083, 5.442, 6.533], [7.781, 6.476, 10.148], [5.401, 0.52, 10.423], [0.398, 6.431, 8.043], [9.341, 2.633, 6.014], [6.376, 4.35, 9.923], [3.704, 2.544, 10.028], [2.081, 8.043, 5.319], [0.166, 2.857, 6.916], [4.703, 9.292, 5.909], [3.093, 3.962, 9.5], [6.062, 10.117, 6.421], [10.09, 9.16, 5.009], [2.652, 4.318, 13.33], [6.029, 2.026, 8.536], [2.848, 5.508, 12.242], [9.2, 10.286, 5.785], [0.814, 9.471, 9.236], [1.544, 3.732, 9.062], [0.613, 9.817, 10.802], [9.614, 5.577, 7.447], [10.133, 0.601, 11.065], [4.595, 1.745, 11.143], [9.728, 2.496, 9.324], [6.267, 6.156, 7.976], [4.143, 6.389, 12.65], [4.55, 5.86, 6.066], [2.066, 9.949, 11.465], [10.116, 6.56, 5.079], [7.469, 5.895, 5.759], [5.995, 3.833, 6.537], [8.076, 2.392, 6.994], [6.397, 0.566, 9.172], [4.5, 8.865, 11.928], [9.087, 5.544, 5.87], [8.98, 1.499, 10.345], [3.85, 4.76, 8.237], [10.437, 8.5, 11.414], [1.526, 6.446, 12.076], [5.224, 6.824, 10.315], [0.215, 6.922, 11.263], [6.465, 2.39, 7.019], [8.083, 2.508, 11.234], [0.373, 6.529, 9.655], [7.86, 6.299, 11.776], [6.47, 4.73, 21.39], [8.123, 6.184, 20.883], [4.622, 0.586, 22.981], [8.114, 1.848, 24.56], [5.814, 4.211, 14.26], [1.235, 6.116, 20.739], [2.537, 3.324, 15.014], [6.36, 2.999, 24.989], [8.244, 7.614, 19.329], [8.271, 0.793, 20.883], [9.86, 4.434, 23.458], [5.195, 2.49, 20.373], [4.621, 5.836, 22.976], [9.867, 0.557, 24.934], [1.111, 0.591, 22.977], [4.616, 7.095, 24.557], [0.507, 3.362, 15.356], [9.87, 9.9, 21.345], [9.87, 8.249, 24.987], [8.117, 8.564, 23.174], [4.619, 8.563, 23.169], [9.985, 7.204, 21.094], [2.938, 9.459, 13.932], [4.615, 1.848, 24.56], [7.726, 2.551, 20.203], [4.418, 0.601, 20.762], [10.079, 1.861, 20.574], [6.486, 8.743, 19.376], [1.097, 7.578, 19.119], [1.112, 1.849, 24.559], [2.682, 7.251, 21.4], [1.111, 3.315, 23.167], [1.113, 7.099, 24.554], [2.855, 10.007, 21.373], [2.382, 4.908, 16.417], [4.701, 1.554, 17.482], [6.371, 0.558, 24.932], [4.614, 3.31, 23.165], [2.864, 5.806, 24.919], [9.867, 9.686, 23.461], [8.11, 5.841, 22.977], [2.863, 4.429, 23.455], [8.111, 3.314, 23.169], [1.106, 5.839, 22.974], [7.448, 5.292, 16.298], [3.666, 0.326, 18.891], [3.038, 4.626, 21.316], [1.159, 0.659, 20.895], [6.345, 10.234, 21.108], [2.864, 8.246, 24.985], [1.964, 9.51, 16.712], [4.416, 6.538, 20.863], [9.87, 4.548, 17.643], [6.365, 5.806, 24.933], [6.206, 0.337, 18.401], [6.364, 8.248, 24.991], [2.62, 8.966, 18.484], [6.37, 9.681, 23.463], [8.122, 0.591, 22.978], [9.549, 3.562, 19.476], [9.961, 8.64, 19.67], [6.363, 4.433, 23.46], [9.66, 4.689, 21.245], [9.862, 3.0, 24.987], [2.864, 0.557, 24.927], [8.116, 7.096, 24.561], [2.863, 2.998, 24.985], [2.876, 5.764, 19.247], [5.097, 5.251, 16.657], [1.116, 8.566, 23.163], [9.861, 5.807, 24.929], [2.867, 9.682, 23.46], [6.356, 7.346, 20.967], [5.6, 7.326, 14.881], [3.398, 7.326, 17.265], [3.564, 5.608, 17.519], [2.8, 10.343, 15.425], [2.664, 2.003, 20.77], [3.458, 3.252, 18.358], [8.625, 10.237, 16.47], [5.172, 5.283, 19.296], [6.246, 8.034, 17.559], [7.816, 0.852, 17.412], [6.586, 1.684, 16.252], [6.24, 3.833, 19.696], [9.837, 5.772, 15.049], [2.701, 3.564, 19.899], [2.192, 1.408, 14.972], [7.899, 4.851, 19.324], [4.434, 8.338, 19.607], [8.176, 7.881, 15.484], [6.794, 7.114, 16.057], [4.323, 0.133, 16.219], [9.599, 4.333, 15.874], [6.322, 3.763, 15.776], [8.397, 10.15, 19.207], [6.19, 3.269, 17.977], [0.979, 10.076, 19.25], [8.147, 3.276, 15.295], [1.037, 4.114, 19.698], [9.008, 2.062, 17.917], [4.399, 2.916, 15.912]]}, "structure_after_r2SCAN": {"cell_angstrom": [10.5, 10.5, 30.0], "elements": "O O Si O O O O Si Si O O Si O O O Si O O Si Si Si O O Si O O O Si O O Si Si O O O O O Si Si O O O Si Si O O Si O O Si O O O O O O O O O Si O Si Si O O O O Si Si O O Si O Hf O Hf O Hf Hf O O Hf Hf O O O O Hf O O O O O O O Hf O Hf O Hf O Hf O O Hf O O Hf O O O Hf O Hf O O O O O Hf O O O Hf O O O O Hf Hf O Hf Hf Hf O O O Hf O O O O O Hf O O O Mo Ge O O O O O Mo O Mo O Ge O O O O Mo O Mo Mo O O O O O O O", "tags": "011101000101001110010010000011001100010010101110111010100001101011110111112211121121222211222112111112122111222222221111121112121221121222211222111111111111111111111111111111", "positions_angstrom": [[2.293, 9.936, 6.985], [7.937, 0.482, 9.628], [5.124, 7.46, 11.884], [3.075, 4.985, 10.739], [10.026, 10.475, 7.19], [9.413, 6.33, 12.072], [7.614, 9.796, 5.882], [3.198, 8.731, 6.391], [0.568, 2.601, 8.458], [3.767, 1.032, 12.302], [9.346, 1.275, 5.094], [3.286, 9.986, 12.491], [1.461, 1.271, 8.466], [9.196, 4.045, 5.225], [5.579, 2.815, 11.857], [6.328, 6.003, 9.562], [6.691, 7.341, 12.414], [6.15, 9.936, 8.037], [1.002, 10.329, 7.885], [6.851, 3.635, 11.295], [3.392, 6.002, 7.267], [3.493, 7.612, 7.544], [7.362, 4.826, 12.257], [0.441, 7.893, 5.591], [5.853, 1.203, 6.076], [0.282, 7.858, 7.232], [1.754, 5.787, 7.334], [6.083, 5.442, 6.533], [7.743, 6.515, 10.174], [5.383, 0.532, 10.421], [0.398, 6.431, 8.043], [9.341, 2.633, 6.014], [6.31, 4.408, 9.951], [3.707, 2.581, 10.013], [2.081, 8.043, 5.319], [0.166, 2.857, 6.916], [4.703, 9.292, 5.909], [3.076, 3.984, 9.492], [6.062, 10.117, 6.421], [10.09, 9.16, 5.009], [2.477, 4.502, 13.295], [6.029, 2.026, 8.536], [2.784, 5.63, 12.175], [9.2, 10.286, 5.785], [0.838, 9.493, 9.255], [1.53, 3.739, 9.068], [0.56, 9.834, 10.811], [9.614, 5.577, 7.447], [10.114, 0.64, 11.073], [4.581, 1.77, 11.122], [9.722, 2.502, 9.315], [6.267, 6.156, 7.976], [4.102, 6.443, 12.63], [4.55, 5.86, 6.066], [1.972, 9.89, 11.566], [10.116, 6.56, 5.079], [7.469, 5.895, 5.759], [5.995, 3.833, 6.537], [8.076, 2.392, 6.994], [6.388, 0.569, 9.172], [4.441, 8.927, 12.033], [9.087, 5.544, 5.87], [8.96, 1.524, 10.338], [3.85, 4.76, 8.237], [10.282, 8.537, 11.349], [1.507, 6.612, 12.006], [5.208, 6.929, 10.318], [0.143, 6.976, 11.229], [6.465, 2.39, 7.019], [8.058, 2.552, 11.204], [0.326, 6.53, 9.649], [7.828, 6.32, 11.795], [6.016, 5.506, 21.387], [7.77, 6.926, 20.901], [4.255, 1.344, 22.998], [7.747, 2.606, 24.577], [5.627, 4.644, 14.189], [0.897, 6.807, 20.74], [2.26, 3.763, 15.055], [5.993, 3.757, 25.006], [7.906, 8.344, 19.368], [7.909, 1.489, 20.888], [9.493, 5.192, 23.474], [4.835, 3.23, 20.398], [4.254, 6.594, 22.992], [9.5, 1.316, 24.951], [0.743, 1.349, 22.993], [4.249, 7.854, 24.574], [0.253, 3.922, 15.507], [9.514, 10.619, 21.364], [9.502, 9.007, 25.004], [7.75, 9.322, 23.19], [4.252, 9.321, 23.185], [9.655, 7.921, 21.115], [2.874, 9.761, 14.046], [4.248, 2.606, 24.577], [7.365, 3.285, 20.272], [4.046, 1.361, 20.809], [9.704, 2.557, 20.579], [6.126, 9.428, 19.329], [0.76, 8.226, 19.124], [0.744, 2.607, 24.575], [2.38, 7.923, 21.316], [0.744, 4.073, 23.184], [0.746, 7.857, 24.57], [2.498, 10.739, 21.401], [2.184, 5.528, 16.289], [4.427, 2.151, 17.494], [6.003, 1.316, 24.948], [4.246, 4.068, 23.182], [2.496, 6.564, 24.936], [9.5, 10.444, 23.477], [7.742, 6.6, 22.993], [2.495, 5.187, 23.471], [7.744, 4.072, 23.186], [0.738, 6.597, 22.99], [7.171, 5.96, 16.198], [3.424, 0.947, 18.928], [2.713, 5.329, 21.329], [0.805, 1.392, 20.905], [5.983, 10.974, 21.102], [2.497, 9.004, 25.002], [1.775, 10.079, 16.756], [4.139, 7.17, 20.871], [9.544, 5.259, 17.694], [5.997, 6.564, 24.95], [5.953, 0.988, 18.39], [5.997, 9.006, 25.007], [2.326, 9.574, 18.55], [6.002, 10.439, 23.479], [7.755, 1.349, 22.995], [9.193, 4.276, 19.519], [9.646, 9.338, 19.686], [5.995, 5.191, 23.476], [9.279, 5.419, 21.282], [9.494, 3.758, 25.004], [2.497, 1.315, 24.944], [7.748, 7.854, 24.578], [2.496, 3.756, 25.002], [2.458, 6.231, 19.154], [4.852, 5.813, 16.582], [0.749, 9.324, 23.18], [9.493, 6.565, 24.946], [2.5, 10.44, 23.477], [6.016, 8.082, 20.993], [5.299, 7.943, 14.823], [3.148, 7.9, 17.319], [3.309, 6.182, 17.463], [2.65, 10.796, 15.42], [2.308, 2.726, 20.711], [3.128, 3.852, 18.31], [8.411, 10.883, 16.515], [4.825, 5.984, 19.222], [6.023, 8.701, 17.502], [7.571, 1.503, 17.424], [6.35, 2.33, 16.258], [5.907, 4.53, 19.695], [9.634, 6.377, 15.073], [2.368, 4.324, 19.838], [1.986, 1.841, 14.965], [7.541, 5.583, 19.355], [4.126, 8.927, 19.564], [7.867, 8.553, 15.335], [6.524, 7.773, 15.973], [4.129, 0.707, 16.244], [9.354, 4.963, 15.926], [6.053, 4.366, 15.758], [8.118, 10.87, 19.214], [5.872, 3.903, 18.009], [0.698, 10.742, 19.295], [7.912, 3.91, 15.351], [0.652, 4.762, 19.796], [8.702, 2.757, 17.962], [4.146, 3.49, 15.91]]}, "run_times": ["melt and quench of 2 cells with the learned potential PET-MAD, 64 runs (174 atoms): 3,781 to 7,024 s each on 4 vCPUs (AMD EPYC, Intel Xeon).", "r²SCAN relaxation, 128 runs (174 atoms): 132 to 1,080 s each on 16 vCPUs (AMD EPYC, Intel Xeon).", "HSE06 single point, 3 runs (174 atoms): 662 to 1,084 s each on 16 vCPUs (AMD EPYC, Intel Xeon)."]}